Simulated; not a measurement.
{"material": "amorphous Nb₀.₇Si₀.₃O₂.₃₅ on 4H-SiC", "family": "amorphous insulators on GaN and silicon carbide", "design": {"channel": "4H-SiC", "host": "Nb", "guest": "Si", "share": 0.3, "nitrogen": 0}, "what": "one periodic stack of amorphous Nb₀.₇Si₀.₃O₂.₃₅ and 4H-SiC(0001), with two interfaces", "formula": "Nb20C120H24O80Si129", "method": "Quenched from the melt with the learned potential PET-MAD, and partly relaxed in r²SCAN with the channel's inner planes held. The barriers use this stack's line-up, HSE06 edges for the channel, and dielectric-dependent PBE0 edges for the vibrating glass. The channel is two mirrored halves, whose backs are capped with hydrogen and face each other across a gap.", "check_against_measurements": {"summary": "Barriers for holes were compared with 18 photoemission values from three groups, mostly of simple oxides on GaN. A change of insulator within one group's values was 0.63 eV off, against 1.03 eV for predicting no change, but among the metal oxides alone it was hardly better than predicting no change. Barriers for electrons failed the same check (1.6 eV off, no better than no change), and oxynitrides, the interface's own dipole and the other properties are unchecked.", "properties": {"barrier for holes": {"bar": "missed, with an error in a change of 0.63 eV, where 0.5 was allowed and predicting no change gives 1.03", "least_change_taken_as_resolved": "0.65 eV"}}, "failed": {"barrier for electrons": "an error in a change of 1.63 eV, against a bar of 0.50 and 1.60 for predicting no change"}}, "known_limit": "Against 12 measured cases on GaN and SiC, ten of this method's conduction edges were within about 0.8 eV, as often high as low. MgO's was about 3 eV too low, and that of an oxide of Al and Ti 1.5 eV too high. So a change in the barrier for electrons between insulators was no better than predicting none.", "caveats": ["By our own rule, a cell is partly crystallised if its cations' strongest Bragg peak is over half a perfect crystal's. Glassy ones have 0.15 to 0.4 of it, and some lie between.", "The hybrid's gaps of these glasses can miss those of real films by about 2 eV either way. Silica's is 9.9 eV against a measured 8.9 (Afanas'ev and Stesmans, 2000), and MgO's barriers on GaN are 2.3 eV for holes and 0.1 for electrons, against a measured 1.2 and 2.8 (Supardan and colleagues, 2019)."], "quench_ps": 13.8, "partly_crystallised": false, "strongest_bragg_peak_of_the_cations": 0.262, "barriers_ev": {"electrons": -0.228, "holes": 2.804}, "r2scan_gap_at_one_k_point_ev": 1.681, "largest_force_left_ev_angstrom": 0.127, "structure_from_learned_potential": {"lattice_angstrom": [[9.228, 5.328, 0.0], [-9.228, 5.328, 0.0], [0.0, 0.0, 47.423]], "sites_fractional": [["Si", 0.9984, 0.5006, 0.5784], ["Si", 0.1625, 0.838, 0.5788], ["Si", 0.0016, 0.0056, 0.576], ["Si", 0.1657, 0.339, 0.5789], ["Si", 0.3336, 0.6674, 0.5779], ["Si", 0.3384, 0.1675, 0.5779], ["Si", 0.4957, 0.5002, 0.5777], ["Si", 0.6683, 0.8411, 0.5778], ["Si", 0.4942, 0.9953, 0.5752], ["Si", 0.6669, 0.3341, 0.578], ["Si", 0.8357, 0.6741, 0.58], ["Si", 0.8346, 0.1705, 0.5765], ["C", 0.1656, 0.67, 0.5662], ["C", 0.3296, 0.9992, 0.5636], ["C", 0.1711, 0.1724, 0.5657], ["C", 0.3313, 0.5011, 0.5638], ["C", 0.4993, 0.8323, 0.5638], ["C", 0.502, 0.336, 0.5648], ["C", 0.6665, 0.6698, 0.5664], ["C", 0.835, 0.0044, 0.5636], ["C", 0.6649, 0.1666, 0.5643], ["C", 0.8324, 0.5039, 0.5662], ["C", 0.998, 0.8363, 0.5641], ["C", 0.0, 0.3365, 0.5641], ["Si", 0.1664, 0.6673, 0.5255], ["Si", 0.332, 0.9995, 0.5245], ["Si", 0.1679, 0.1681, 0.5252], ["Si", 0.3326, 0.4999, 0.5247], ["Si", 0.4997, 0.8325, 0.5244], ["Si", 0.5004, 0.3337, 0.5249], ["Si", 0.6669, 0.6673, 0.5256], ["Si", 0.8335, 0.0006, 0.5243], ["Si", 0.6665, 0.1669, 0.5246], ["Si", 0.833, 0.501, 0.5255], ["Si", 0.9995, 0.8334, 0.5247], ["Si", 0.0004, 0.3342, 0.5247], ["C", 0.1667, 0.5, 0.5116], ["C", 0.3333, 0.8333, 0.5116], ["C", 0.1667, 1.0, 0.5116], ["C", 0.3333, 0.3333, 0.5116], ["C", 0.5, 0.6667, 0.5116], ["C", 0.5, 0.1667, 0.5116], ["C", 0.6667, 0.5, 0.5116], ["C", 0.8333, 0.8333, 0.5116], ["C", 0.6667, 1.0, 0.5116], ["C", 0.8333, 0.3333, 0.5116], ["C", 0.0, 0.6667, 0.5116], ["C", 0.0, 0.1667, 0.5116], ["Si", 0.1667, 0.5, 0.4717], ["Si", 0.3333, 0.8333, 0.4717], ["Si", 0.1667, 1.0, 0.4717], ["Si", 0.3333, 0.3333, 0.4717], ["Si", 0.5, 0.6667, 0.4717], ["Si", 0.5, 0.1667, 0.4717], ["Si", 0.6667, 0.5, 0.4717], ["Si", 0.8333, 0.8333, 0.4717], ["Si", 0.6667, 1.0, 0.4717], ["Si", 0.8333, 0.3333, 0.4717], ["Si", 0.0, 0.6667, 0.4717], ["Si", 0.0, 0.1667, 0.4717], ["C", 0.1667, 0.6667, 0.4584], ["C", 0.3333, 0.0, 0.4584], ["C", 0.1667, 0.1667, 0.4584], ["C", 0.3333, 0.5, 0.4584], ["C", 0.5, 0.8333, 0.4584], ["C", 0.5, 0.3333, 0.4584], ["C", 0.6667, 0.6667, 0.4584], ["C", 0.8333, 0.0, 0.4584], ["C", 0.6667, 0.1667, 0.4584], ["C", 0.8333, 0.5, 0.4584], ["C", 0.0, 0.8333, 0.4584], ["C", 0.0, 0.3333, 0.4584], ["Si", 0.1667, 0.6667, 0.4186], ["Si", 0.3333, 0.0, 0.4186], ["Si", 0.1667, 0.1667, 0.4186], ["Si", 0.3333, 0.5, 0.4186], ["Si", 0.5, 0.8333, 0.4186], ["Si", 0.5, 0.3333, 0.4186], ["Si", 0.6667, 0.6667, 0.4186], ["Si", 0.8333, 0.0, 0.4186], ["Si", 0.6667, 0.1667, 0.4186], ["Si", 0.8333, 0.5, 0.4186], ["Si", 0.0, 0.8333, 0.4186], ["Si", 0.0, 0.3333, 0.4186], ["C", 1.0, 0.5, 0.4054], ["C", 0.1667, 0.8333, 0.4054], ["C", 0.0, 0.0, 0.4054], ["C", 0.1667, 0.3333, 0.4054], ["C", 0.3333, 0.6667, 0.4054], ["C", 0.3333, 0.1667, 0.4054], ["C", 0.5, 0.5, 0.4054], ["C", 0.6667, 0.8333, 0.4054], ["C", 0.5, 1.0, 0.4054], ["C", 0.6667, 0.3333, 0.4054], ["C", 0.8333, 0.6667, 0.4054], ["C", 0.8333, 0.1667, 0.4054], ["Si", 1.0, 0.5, 0.3655], ["Si", 0.1667, 0.8333, 0.3655], ["Si", 0.0, 0.0, 0.3655], ["Si", 0.1667, 0.3333, 0.3655], ["Si", 0.3333, 0.6667, 0.3655], ["Si", 0.3333, 0.1667, 0.3655], ["Si", 0.5, 0.5, 0.3655], ["Si", 0.6667, 0.8333, 0.3655], ["Si", 0.5, 1.0, 0.3655], ["Si", 0.6667, 0.3333, 0.3655], ["Si", 0.8333, 0.6667, 0.3655], ["Si", 0.8333, 0.1667, 0.3655], ["C", 0.1667, 0.6667, 0.3522], ["C", 0.3333, 0.0, 0.3522], ["C", 0.1667, 0.1667, 0.3522], ["C", 0.3333, 0.5, 0.3522], ["C", 0.5, 0.8333, 0.3522], ["C", 0.5, 0.3333, 0.3522], ["C", 0.6667, 0.6667, 0.3522], ["C", 0.8333, 0.0, 0.3522], ["C", 0.6667, 0.1667, 0.3522], ["C", 0.8333, 0.5, 0.3522], ["C", 0.0, 0.8333, 0.3522], ["C", 0.0, 0.3333, 0.3522], ["H", 0.1667, 0.6667, 0.3296], ["H", 0.3333, 0.0, 0.3296], ["H", 0.1667, 0.1667, 0.3296], ["H", 0.3333, 0.5, 0.3296], ["H", 0.5, 0.8333, 0.3296], ["H", 0.5, 0.3333, 0.3296], ["H", 0.6667, 0.6667, 0.3296], ["H", 0.8333, 0.0, 0.3296], ["H", 0.6667, 0.1667, 0.3296], ["H", 0.8333, 0.5, 0.3296], ["H", 0.0, 0.8333, 0.3296], ["H", 0.0, 0.3333, 0.3296], ["Si", 0.0076, 0.5068, 0.0009], ["Si", 0.1709, 0.8356, 0.9986], ["Si", 0.003, 0.0064, 0.9987], ["Si", 0.1681, 0.3364, 0.0023], ["Si", 0.3349, 0.6691, 0.0008], ["Si", 0.3323, 0.1681, 0.0007], ["Si", 0.4998, 0.5034, 0.0005], ["Si", 0.6642, 0.8333, 0.9997], ["Si", 0.4984, 0.0026, 0.001], ["Si", 0.6683, 0.3332, 0.9998], ["Si", 0.8304, 0.6646, 0.998], ["Si", 0.8298, 0.1739, 0.997], ["C", 0.1715, 0.6727, 0.0141], ["C", 0.3316, 0.0024, 0.0137], ["C", 0.1669, 0.168, 0.0146], ["C", 0.3342, 0.5031, 0.0144], ["C", 0.5004, 0.8358, 0.0138], ["C", 0.5005, 0.3356, 0.0124], ["C", 0.6682, 0.6684, 0.0133], ["C", 0.8332, 0.0042, 0.0105], ["C", 0.6663, 0.1676, 0.0137], ["C", 0.8358, 0.5023, 0.0126], ["C", 0.9997, 0.8347, 0.0107], ["C", 0.9988, 0.3347, 0.0129], ["Si", 0.1678, 0.6681, 0.0534], ["Si", 0.3326, 0.0002, 0.0532], ["Si", 0.1666, 0.1663, 0.0536], ["Si", 0.3336, 0.5008, 0.0536], ["Si", 0.5001, 0.8337, 0.0532], ["Si", 0.5, 0.3337, 0.0528], ["Si", 0.6673, 0.667, 0.0529], ["Si", 0.8333, 0.0012, 0.052], ["Si", 0.6671, 0.1668, 0.053], ["Si", 0.8337, 0.5006, 0.0527], ["Si", 0.9998, 0.8335, 0.052], ["Si", 0.9989, 0.333, 0.0529], ["C", 0.1667, 0.5, 0.0663], ["C", 0.3333, 0.8333, 0.0663], ["C", 0.1667, 1.0, 0.0663], ["C", 0.3333, 0.3333, 0.0663], ["C", 0.5, 0.6667, 0.0663], ["C", 0.5, 0.1667, 0.0663], ["C", 0.6667, 0.5, 0.0663], ["C", 0.8333, 0.8333, 0.0663], ["C", 0.6667, 1.0, 0.0663], ["C", 0.8333, 0.3333, 0.0663], ["C", 0.0, 0.6667, 0.0663], ["C", 0.0, 0.1667, 0.0663], ["Si", 0.1667, 0.5, 0.1062], ["Si", 0.3333, 0.8333, 0.1062], ["Si", 0.1667, 1.0, 0.1062], ["Si", 0.3333, 0.3333, 0.1062], ["Si", 0.5, 0.6667, 0.1062], ["Si", 0.5, 0.1667, 0.1062], ["Si", 0.6667, 0.5, 0.1062], ["Si", 0.8333, 0.8333, 0.1062], ["Si", 0.6667, 1.0, 0.1062], ["Si", 0.8333, 0.3333, 0.1062], ["Si", 0.0, 0.6667, 0.1062], ["Si", 0.0, 0.1667, 0.1062], ["C", 0.1667, 0.6667, 0.1195], ["C", 0.3333, 0.0, 0.1195], ["C", 0.1667, 0.1667, 0.1195], ["C", 0.3333, 0.5, 0.1195], ["C", 0.5, 0.8333, 0.1195], ["C", 0.5, 0.3333, 0.1195], ["C", 0.6667, 0.6667, 0.1195], ["C", 0.8333, 0.0, 0.1195], ["C", 0.6667, 0.1667, 0.1195], ["C", 0.8333, 0.5, 0.1195], ["C", 0.0, 0.8333, 0.1195], ["C", 0.0, 0.3333, 0.1195], ["Si", 0.1667, 0.6667, 0.1593], ["Si", 0.3333, 0.0, 0.1593], ["Si", 0.1667, 0.1667, 0.1593], ["Si", 0.3333, 0.5, 0.1593], ["Si", 0.5, 0.8333, 0.1593], ["Si", 0.5, 0.3333, 0.1593], ["Si", 0.6667, 0.6667, 0.1593], ["Si", 0.8333, 0.0, 0.1593], ["Si", 0.6667, 0.1667, 0.1593], ["Si", 0.8333, 0.5, 0.1593], ["Si", 0.0, 0.8333, 0.1593], ["Si", 0.0, 0.3333, 0.1593], ["C", 1.0, 0.5, 0.1724], ["C", 0.1667, 0.8333, 0.1724], ["C", 0.0, 0.0, 0.1724], ["C", 0.1667, 0.3333, 0.1724], ["C", 0.3333, 0.6667, 0.1724], ["C", 0.3333, 0.1667, 0.1724], ["C", 0.5, 0.5, 0.1724], ["C", 0.6667, 0.8333, 0.1724], ["C", 0.5, 1.0, 0.1724], ["C", 0.6667, 0.3333, 0.1724], ["C", 0.8333, 0.6667, 0.1724], ["C", 0.8333, 0.1667, 0.1724], ["Si", 1.0, 0.5, 0.2124], ["Si", 0.1667, 0.8333, 0.2124], ["Si", 0.0, 0.0, 0.2124], ["Si", 0.1667, 0.3333, 0.2124], ["Si", 0.3333, 0.6667, 0.2124], ["Si", 0.3333, 0.1667, 0.2124], ["Si", 0.5, 0.5, 0.2124], ["Si", 0.6667, 0.8333, 0.2124], ["Si", 0.5, 1.0, 0.2124], ["Si", 0.6667, 0.3333, 0.2124], ["Si", 0.8333, 0.6667, 0.2124], ["Si", 0.8333, 0.1667, 0.2124], ["C", 0.1667, 0.6667, 0.2257], ["C", 0.3333, 0.0, 0.2257], ["C", 0.1667, 0.1667, 0.2257], ["C", 0.3333, 0.5, 0.2257], ["C", 0.5, 0.8333, 0.2257], ["C", 0.5, 0.3333, 0.2257], ["C", 0.6667, 0.6667, 0.2257], ["C", 0.8333, 0.0, 0.2257], ["C", 0.6667, 0.1667, 0.2257], ["C", 0.8333, 0.5, 0.2257], ["C", 0.0, 0.8333, 0.2257], ["C", 0.0, 0.3333, 0.2257], ["H", 0.1667, 0.6667, 0.2482], ["H", 0.3333, 0.0, 0.2482], ["H", 0.1667, 0.1667, 0.2482], ["H", 0.3333, 0.5, 0.2482], ["H", 0.5, 0.8333, 0.2482], ["H", 0.5, 0.3333, 0.2482], ["H", 0.6667, 0.6667, 0.2482], ["H", 0.8333, 0.0, 0.2482], ["H", 0.6667, 0.1667, 0.2482], ["H", 0.8333, 0.5, 0.2482], ["H", 0.0, 0.8333, 0.2482], ["H", 0.0, 0.3333, 0.2482], ["O", 0.4698, 0.5802, 0.7192], ["O", 0.189, 0.8337, 0.9643], ["O", 0.5021, 0.6584, 0.9194], ["Si", 0.1766, 0.1897, 0.9535], ["Nb", 0.9894, 0.3764, 0.6449], ["Nb", 0.6289, 0.7624, 0.8867], ["O", 0.6365, 0.8077, 0.9657], ["Nb", 0.3461, 0.5171, 0.6375], ["O", 0.3031, 0.3957, 0.8118], ["O", 0.2503, 0.4307, 0.8637], ["O", 0.7402, 0.9055, 0.8571], ["Nb", 0.9974, 0.8746, 0.6366], ["O", 0.3177, 0.8232, 0.9198], ["O", 0.8444, 0.1779, 0.6111], ["O", 0.4355, 0.1539, 0.6651], ["O", 0.0008, 0.0126, 0.6113], ["O", 0.5128, 0.3396, 0.8215], ["O", 0.1361, 0.0322, 0.7751], ["O", 0.26, 0.6336, 0.8269], ["O", 0.1793, 0.3281, 0.9681], ["Si", 0.0997, 0.1141, 0.7497], ["O", 0.4949, 0.5216, 0.9662], ["O", 0.7319, 0.699, 0.7412], ["O", 0.1894, 0.2903, 0.7538], ["O", 0.7173, 0.2643, 0.8088], ["O", 0.819, 0.1941, 0.9629], ["O", 0.3891, 0.2822, 0.7091], ["O", 0.236, 0.0265, 0.9102], ["O", 0.1952, 0.2353, 0.9211], ["O", 0.4754, 0.9821, 0.6096], ["Nb", 0.2811, 0.0905, 0.6942], ["O", 0.8491, 0.8959, 0.6565], ["O", 0.6629, 0.4055, 0.9162], ["Nb", 0.3992, 0.3934, 0.8482], ["O", 0.8148, 0.6496, 0.9633], ["O", 0.8562, 0.7018, 0.6146], ["Nb", 0.1247, 0.6487, 0.9343], ["O", 0.5526, 0.8937, 0.7274], ["O", 0.8231, 0.5163, 0.72], ["O", 0.6539, 0.237, 0.7077], ["O", 0.1673, 0.501, 0.6584], ["O", 0.5468, 0.1254, 0.9187], ["O", 0.8256, 0.2013, 0.9042], ["Nb", 0.5182, 0.1436, 0.6324], ["O", 0.3118, 0.1632, 0.9652], ["Si", 0.7488, 0.4036, 0.6941], ["O", 0.5447, 0.56, 0.8608], ["O", 0.6713, 0.3271, 0.9661], ["O", 0.3494, 0.6642, 0.9657], ["O", 0.4176, 0.6459, 0.7695], ["O", 0.1425, 0.8537, 0.6127], ["O", 0.9874, 0.443, 0.8132], ["O", 0.4938, 0.4212, 0.7695], ["O", 0.3188, 0.3583, 0.6634], ["O", 0.8939, 0.1678, 0.7964], ["Nb", 0.3403, 0.4415, 0.7748], ["O", 0.5141, 0.1839, 0.7627], ["O", 0.4484, 0.7525, 0.8727], ["Si", 0.1951, 0.1366, 0.895], ["O", 0.6823, 0.8783, 0.6115], ["O", 0.76, 0.693, 0.8985], ["Nb", 0.5542, 0.085, 0.7335], ["O", 0.9429, 0.1911, 0.6586], ["Si", 0.87, 0.2727, 0.8182], ["Nb", 0.8065, 0.5898, 0.9243], ["O", 0.9321, 0.0675, 0.7489], ["Nb", 0.3682, 0.9974, 0.9345], ["Si", 0.8122, 0.0643, 0.7698], ["O", 0.4718, 0.4901, 0.6117], ["O", 0.987, 0.4849, 0.6127], ["Nb", 0.1418, 0.8533, 0.776], ["O", 0.9055, 0.4658, 0.9246], ["O", 0.083, 0.7289, 0.808], ["Nb", 0.7442, 0.2725, 0.9321], ["O", 0.7673, 0.5093, 0.774], ["O", 0.7268, 0.133, 0.7536], ["O", 0.3684, 0.1608, 0.6117], ["O", 0.6419, 0.4547, 0.6798], ["O", 0.3648, 0.0012, 0.7129], ["O", 0.9946, 0.7354, 0.7502], ["O", 0.7295, 0.9319, 0.9078], ["Si", 0.4947, 0.6637, 0.9525], ["O", 0.3211, 0.2272, 0.8717], ["O", 0.4939, 0.6237, 0.6631], ["Si", 0.0963, 0.6046, 0.826], ["Nb", 0.8533, 0.0764, 0.879], ["O", 0.1626, 0.3564, 0.6132], ["Nb", 0.7813, 0.0219, 0.6409], ["Si", 0.8233, 0.6161, 0.746], ["O", 0.0339, 0.0803, 0.8812], ["Nb", 0.6114, 0.3363, 0.7896], ["O", 0.6963, 0.893, 0.7742], ["O", 0.6597, 0.3133, 0.6132], ["O", 0.1309, 0.0599, 0.7203], ["O", 0.0456, 0.5323, 0.9677], ["O", 0.8602, 0.4043, 0.6705], ["O", 0.0772, 0.6136, 0.8598], ["Nb", 0.4731, 0.4658, 0.6891], ["O", 0.1803, 0.5569, 0.9076], ["O", 0.3116, 0.8895, 0.765], ["O", 0.1365, 0.9581, 0.6663], ["O", 0.0312, 0.041, 0.9643], ["Nb", 0.5782, 0.7519, 0.7456], ["O", 0.4827, 0.0034, 0.9673], ["O", 0.8701, 0.2102, 0.849], ["Nb", 0.2572, 0.6061, 0.8694], ["O", 0.3431, 0.6596, 0.612], ["O", 0.0186, 0.7216, 0.9177], ["O", 0.6389, 0.0584, 0.6534]]}, "structure_after_r2scan": {"lattice_angstrom": [[9.228, 5.328, 0.0], [-9.228, 5.328, 0.0], [0.0, 0.0, 47.423]], "sites_fractional": [["Si", 0.9978, 0.4981, 0.5785], ["Si", 0.1621, 0.8359, 0.5787], ["Si", 0.0002, 0.0023, 0.5766], ["Si", 0.1649, 0.3367, 0.5787], ["Si", 0.3338, 0.6655, 0.5781], ["Si", 0.3377, 0.1659, 0.5779], ["Si", 0.4954, 0.4982, 0.5775], ["Si", 0.6678, 0.8391, 0.5776], ["Si", 0.4948, 0.9941, 0.575], ["Si", 0.6655, 0.3309, 0.5785], ["Si", 0.8337, 0.6696, 0.5792], ["Si", 0.8348, 0.1687, 0.5766], ["C", 0.1656, 0.6681, 0.5664], ["C", 0.3296, 0.9978, 0.5637], ["C", 0.1697, 0.1696, 0.5661], ["C", 0.331, 0.4994, 0.5639], ["C", 0.4988, 0.8307, 0.5639], ["C", 0.5014, 0.3343, 0.5648], ["C", 0.6657, 0.6679, 0.5662], ["C", 0.8349, 0.0027, 0.5637], ["C", 0.665, 0.1649, 0.5644], ["C", 0.8316, 0.5007, 0.5662], ["C", 0.9972, 0.834, 0.5641], ["C", 0.9997, 0.3347, 0.564], ["Si", 0.1665, 0.6669, 0.5256], ["Si", 0.3319, 0.9993, 0.5244], ["Si", 0.1677, 0.1676, 0.5253], ["Si", 0.3325, 0.4997, 0.5247], ["Si", 0.4996, 0.8322, 0.5244], ["Si", 0.5003, 0.3334, 0.525], ["Si", 0.6667, 0.6669, 0.5254], ["Si", 0.8336, 0.0003, 0.5244], ["Si", 0.6666, 0.1666, 0.5246], ["Si", 0.8327, 0.5001, 0.5254], ["Si", 0.9993, 0.8331, 0.5247], ["Si", 0.0004, 0.3338, 0.5247], ["C", 0.1667, 0.5, 0.5116], ["C", 0.3333, 0.8333, 0.5116], ["C", 0.1667, 1.0, 0.5116], ["C", 0.3333, 0.3333, 0.5116], ["C", 0.5, 0.6667, 0.5116], ["C", 0.5, 0.1667, 0.5116], ["C", 0.6667, 0.5, 0.5116], ["C", 0.8333, 0.8333, 0.5116], ["C", 0.6667, 1.0, 0.5116], ["C", 0.8333, 0.3333, 0.5116], ["C", 0.0, 0.6667, 0.5116], ["C", 0.0, 0.1667, 0.5116], ["Si", 0.1667, 0.5, 0.4717], ["Si", 0.3333, 0.8333, 0.4717], ["Si", 0.1667, 1.0, 0.4717], ["Si", 0.3333, 0.3333, 0.4717], ["Si", 0.5, 0.6667, 0.4717], ["Si", 0.5, 0.1667, 0.4717], ["Si", 0.6667, 0.5, 0.4717], ["Si", 0.8333, 0.8333, 0.4717], ["Si", 0.6667, 1.0, 0.4717], ["Si", 0.8333, 0.3333, 0.4717], ["Si", 0.0, 0.6667, 0.4717], ["Si", 0.0, 0.1667, 0.4717], ["C", 0.1667, 0.6667, 0.4584], ["C", 0.3333, 0.0, 0.4584], ["C", 0.1667, 0.1667, 0.4584], ["C", 0.3333, 0.5, 0.4584], ["C", 0.5, 0.8333, 0.4584], ["C", 0.5, 0.3333, 0.4584], ["C", 0.6667, 0.6667, 0.4584], ["C", 0.8333, 0.0, 0.4584], ["C", 0.6667, 0.1667, 0.4584], ["C", 0.8333, 0.5, 0.4584], ["C", 0.0, 0.8333, 0.4584], ["C", 0.0, 0.3333, 0.4584], ["Si", 0.1667, 0.6667, 0.4186], ["Si", 0.3333, 0.0, 0.4186], ["Si", 0.1667, 0.1667, 0.4186], ["Si", 0.3333, 0.5, 0.4186], ["Si", 0.5, 0.8333, 0.4186], ["Si", 0.5, 0.3333, 0.4186], ["Si", 0.6667, 0.6667, 0.4186], ["Si", 0.8333, 0.0, 0.4186], ["Si", 0.6667, 0.1667, 0.4186], ["Si", 0.8333, 0.5, 0.4186], ["Si", 0.0, 0.8333, 0.4186], ["Si", 0.0, 0.3333, 0.4186], ["C", 1.0, 0.5, 0.4054], ["C", 0.1667, 0.8333, 0.4054], ["C", 0.0, 0.0, 0.4054], ["C", 0.1667, 0.3333, 0.4054], ["C", 0.3333, 0.6667, 0.4054], ["C", 0.3333, 0.1667, 0.4054], ["C", 0.5, 0.5, 0.4054], ["C", 0.6667, 0.8333, 0.4054], ["C", 0.5, 1.0, 0.4054], ["C", 0.6667, 0.3333, 0.4054], ["C", 0.8333, 0.6667, 0.4054], ["C", 0.8333, 0.1667, 0.4054], ["Si", 1.0, 0.5, 0.3655], ["Si", 0.1667, 0.8333, 0.3655], ["Si", 0.0, 0.0, 0.3655], ["Si", 0.1667, 0.3333, 0.3655], ["Si", 0.3333, 0.6667, 0.3655], ["Si", 0.3333, 0.1667, 0.3655], ["Si", 0.5, 0.5, 0.3655], ["Si", 0.6667, 0.8333, 0.3655], ["Si", 0.5, 1.0, 0.3655], ["Si", 0.6667, 0.3333, 0.3655], ["Si", 0.8333, 0.6667, 0.3655], ["Si", 0.8333, 0.1667, 0.3655], ["C", 0.1667, 0.6667, 0.3522], ["C", 0.3333, 0.0, 0.3522], ["C", 0.1667, 0.1667, 0.3522], ["C", 0.3333, 0.5, 0.3522], ["C", 0.5, 0.8333, 0.3522], ["C", 0.5, 0.3333, 0.3522], ["C", 0.6667, 0.6667, 0.3522], ["C", 0.8333, 0.0, 0.3522], ["C", 0.6667, 0.1667, 0.3522], ["C", 0.8333, 0.5, 0.3522], ["C", 0.0, 0.8333, 0.3522], ["C", 0.0, 0.3333, 0.3522], ["H", 0.1667, 0.6667, 0.3296], ["H", 0.3333, 0.0, 0.3296], ["H", 0.1667, 0.1667, 0.3296], ["H", 0.3333, 0.5, 0.3296], ["H", 0.5, 0.8333, 0.3296], ["H", 0.5, 0.3333, 0.3296], ["H", 0.6667, 0.6667, 0.3296], ["H", 0.8333, 0.0, 0.3296], ["H", 0.6667, 0.1667, 0.3296], ["H", 0.8333, 0.5, 0.3296], ["H", 0.0, 0.8333, 0.3296], ["H", 0.0, 0.3333, 0.3296], ["Si", 0.0066, 0.5031, 0.001], ["Si", 0.1709, 0.8321, 0.9988], ["Si", 0.0028, 0.0031, 0.9987], ["Si", 0.1683, 0.3333, 0.002], ["Si", 0.3347, 0.6653, 0.0011], ["Si", 0.3327, 0.1652, 0.0011], ["Si", 0.4997, 0.4997, 0.001], ["Si", 0.6633, 0.8295, 0.9997], ["Si", 0.4987, 0.9992, 0.0015], ["Si", 0.6684, 0.3299, 1.0], ["Si", 0.83, 0.661, 0.9981], ["Si", 0.8296, 0.1693, 0.9978], ["C", 0.1708, 0.669, 0.014], ["C", 0.3318, 0.9995, 0.0137], ["C", 0.1669, 0.1654, 0.0145], ["C", 0.3335, 0.4995, 0.0145], ["C", 0.5002, 0.8328, 0.0138], ["C", 0.501, 0.3327, 0.0125], ["C", 0.6684, 0.6659, 0.0134], ["C", 0.8327, 0.0004, 0.0105], ["C", 0.6661, 0.1647, 0.0139], ["C", 0.8355, 0.4994, 0.0126], ["C", 0.9998, 0.8319, 0.0104], ["C", 0.9992, 0.332, 0.0128], ["Si", 0.1679, 0.6676, 0.0533], ["Si", 0.3325, 0.9996, 0.0532], ["Si", 0.1666, 0.166, 0.0536], ["Si", 0.3333, 0.5001, 0.0537], ["Si", 0.4999, 0.8331, 0.0533], ["Si", 0.5001, 0.3331, 0.0529], ["Si", 0.6674, 0.6666, 0.0529], ["Si", 0.833, 0.0002, 0.052], ["Si", 0.667, 0.1663, 0.0531], ["Si", 0.8336, 0.5, 0.0527], ["Si", 0.9998, 0.8329, 0.0519], ["Si", 0.9991, 0.3326, 0.0529], ["C", 0.1667, 0.5, 0.0663], ["C", 0.3333, 0.8333, 0.0663], ["C", 0.1667, 1.0, 0.0663], ["C", 0.3333, 0.3333, 0.0663], ["C", 0.5, 0.6667, 0.0663], ["C", 0.5, 0.1667, 0.0663], ["C", 0.6667, 0.5, 0.0663], ["C", 0.8333, 0.8333, 0.0663], ["C", 0.6667, 1.0, 0.0663], ["C", 0.8333, 0.3333, 0.0663], ["C", 0.0, 0.6667, 0.0663], ["C", 0.0, 0.1667, 0.0663], ["Si", 0.1667, 0.5, 0.1062], ["Si", 0.3333, 0.8333, 0.1062], ["Si", 0.1667, 1.0, 0.1062], ["Si", 0.3333, 0.3333, 0.1062], ["Si", 0.5, 0.6667, 0.1062], ["Si", 0.5, 0.1667, 0.1062], ["Si", 0.6667, 0.5, 0.1062], ["Si", 0.8333, 0.8333, 0.1062], ["Si", 0.6667, 1.0, 0.1062], ["Si", 0.8333, 0.3333, 0.1062], ["Si", 0.0, 0.6667, 0.1062], ["Si", 0.0, 0.1667, 0.1062], ["C", 0.1667, 0.6667, 0.1195], ["C", 0.3333, 0.0, 0.1195], ["C", 0.1667, 0.1667, 0.1195], ["C", 0.3333, 0.5, 0.1195], ["C", 0.5, 0.8333, 0.1195], ["C", 0.5, 0.3333, 0.1195], ["C", 0.6667, 0.6667, 0.1195], ["C", 0.8333, 0.0, 0.1195], ["C", 0.6667, 0.1667, 0.1195], ["C", 0.8333, 0.5, 0.1195], ["C", 0.0, 0.8333, 0.1195], ["C", 0.0, 0.3333, 0.1195], ["Si", 0.1667, 0.6667, 0.1593], ["Si", 0.3333, 0.0, 0.1593], ["Si", 0.1667, 0.1667, 0.1593], ["Si", 0.3333, 0.5, 0.1593], ["Si", 0.5, 0.8333, 0.1593], ["Si", 0.5, 0.3333, 0.1593], ["Si", 0.6667, 0.6667, 0.1593], ["Si", 0.8333, 0.0, 0.1593], ["Si", 0.6667, 0.1667, 0.1593], ["Si", 0.8333, 0.5, 0.1593], ["Si", 0.0, 0.8333, 0.1593], ["Si", 0.0, 0.3333, 0.1593], ["C", 1.0, 0.5, 0.1724], ["C", 0.1667, 0.8333, 0.1724], ["C", 0.0, 0.0, 0.1724], ["C", 0.1667, 0.3333, 0.1724], ["C", 0.3333, 0.6667, 0.1724], ["C", 0.3333, 0.1667, 0.1724], ["C", 0.5, 0.5, 0.1724], ["C", 0.6667, 0.8333, 0.1724], ["C", 0.5, 1.0, 0.1724], ["C", 0.6667, 0.3333, 0.1724], ["C", 0.8333, 0.6667, 0.1724], ["C", 0.8333, 0.1667, 0.1724], ["Si", 1.0, 0.5, 0.2124], ["Si", 0.1667, 0.8333, 0.2124], ["Si", 0.0, 0.0, 0.2124], ["Si", 0.1667, 0.3333, 0.2124], ["Si", 0.3333, 0.6667, 0.2124], ["Si", 0.3333, 0.1667, 0.2124], ["Si", 0.5, 0.5, 0.2124], ["Si", 0.6667, 0.8333, 0.2124], ["Si", 0.5, 1.0, 0.2124], ["Si", 0.6667, 0.3333, 0.2124], ["Si", 0.8333, 0.6667, 0.2124], ["Si", 0.8333, 0.1667, 0.2124], ["C", 0.1667, 0.6667, 0.2257], ["C", 0.3333, 0.0, 0.2257], ["C", 0.1667, 0.1667, 0.2257], ["C", 0.3333, 0.5, 0.2257], ["C", 0.5, 0.8333, 0.2257], ["C", 0.5, 0.3333, 0.2257], ["C", 0.6667, 0.6667, 0.2257], ["C", 0.8333, 0.0, 0.2257], ["C", 0.6667, 0.1667, 0.2257], ["C", 0.8333, 0.5, 0.2257], ["C", 0.0, 0.8333, 0.2257], ["C", 0.0, 0.3333, 0.2257], ["H", 0.1667, 0.6667, 0.2482], ["H", 0.3333, 0.0, 0.2482], ["H", 0.1667, 0.1667, 0.2482], ["H", 0.3333, 0.5, 0.2482], ["H", 0.5, 0.8333, 0.2482], ["H", 0.5, 0.3333, 0.2482], ["H", 0.6667, 0.6667, 0.2482], ["H", 0.8333, 0.0, 0.2482], ["H", 0.6667, 0.1667, 0.2482], ["H", 0.8333, 0.5, 0.2482], ["H", 0.0, 0.8333, 0.2482], ["H", 0.0, 0.3333, 0.2482], ["O", 0.439, 0.5152, 0.7187], ["O", 0.1919, 0.8278, 0.9643], ["O", 0.4979, 0.641, 0.9197], ["Si", 0.1779, 0.1837, 0.9537], ["Nb", 0.9943, 0.3635, 0.6432], ["Nb", 0.619, 0.7282, 0.8858], ["O", 0.6335, 0.8012, 0.9657], ["Nb", 0.3483, 0.513, 0.6375], ["O", 0.2952, 0.3437, 0.8127], ["O", 0.2456, 0.3832, 0.8651], ["O", 0.7328, 0.872, 0.8579], ["Nb", 0.987, 0.8557, 0.6361], ["O", 0.3202, 0.8063, 0.9204], ["O", 0.8474, 0.1763, 0.6113], ["O", 0.4085, 0.0965, 0.6651], ["O", 0.9951, 0.0026, 0.6119], ["O", 0.5067, 0.2919, 0.8213], ["O", 0.1259, 0.9708, 0.781], ["O", 0.2482, 0.5819, 0.8268], ["O", 0.1796, 0.3228, 0.9677], ["Si", 0.0833, 0.0407, 0.7544], ["O", 0.4941, 0.5151, 0.9667], ["O", 0.7028, 0.6383, 0.7403], ["O", 0.1572, 0.2166, 0.7571], ["O", 0.7087, 0.2142, 0.8073], ["O", 0.8174, 0.1842, 0.9634], ["O", 0.3493, 0.2254, 0.7058], ["O", 0.2222, 0.9986, 0.9131], ["O", 0.1979, 0.2214, 0.9208], ["O", 0.4774, 0.9805, 0.6096], ["Nb", 0.2622, 0.0273, 0.6957], ["O", 0.8449, 0.8824, 0.6564], ["O", 0.6555, 0.3893, 0.9164], ["Nb", 0.3953, 0.3482, 0.8488], ["O", 0.8144, 0.6412, 0.9634], ["O", 0.8501, 0.69, 0.6142], ["Nb", 0.1286, 0.6365, 0.9344], ["O", 0.5374, 0.8357, 0.7258], ["O", 0.8044, 0.4709, 0.7185], ["O", 0.6538, 0.1942, 0.7066], ["O", 0.1687, 0.4907, 0.6585], ["O", 0.5401, 0.1124, 0.9187], ["O", 0.8196, 0.1748, 0.9053], ["Nb", 0.5106, 0.1351, 0.6323], ["O", 0.3127, 0.1588, 0.9656], ["Si", 0.7372, 0.3592, 0.6924], ["O", 0.5376, 0.5166, 0.8612], ["O", 0.6725, 0.3206, 0.9661], ["O", 0.3478, 0.6569, 0.9658], ["O", 0.3907, 0.5784, 0.769], ["O", 0.1401, 0.8497, 0.6126], ["O", 0.9855, 0.3735, 0.8102], ["O", 0.4619, 0.344, 0.7688], ["O", 0.3093, 0.3336, 0.6593], ["O", 0.8625, 0.0882, 0.7979], ["Nb", 0.3152, 0.3754, 0.7751], ["O", 0.5106, 0.122, 0.7619], ["O", 0.4341, 0.7045, 0.8709], ["Si", 0.1865, 0.1086, 0.8965], ["O", 0.6802, 0.873, 0.6114], ["O", 0.7561, 0.6691, 0.8982], ["Nb", 0.5564, 0.037, 0.7314], ["O", 0.9534, 0.1807, 0.6576], ["Si", 0.8547, 0.2104, 0.8172], ["Nb", 0.8017, 0.5691, 0.9251], ["O", 0.9119, 0.9771, 0.7526], ["Nb", 0.3655, 0.9798, 0.9354], ["Si", 0.7897, 0.9893, 0.7704], ["O", 0.4737, 0.4877, 0.6116], ["O", 0.9873, 0.4807, 0.6128], ["Nb", 0.1169, 0.7846, 0.7775], ["O", 0.8971, 0.4433, 0.9241], ["O", 0.0527, 0.6526, 0.808], ["Nb", 0.7386, 0.2539, 0.933], ["O", 0.7433, 0.4535, 0.7727], ["O", 0.7265, 0.0712, 0.751], ["O", 0.3667, 0.158, 0.612], ["O", 0.6161, 0.3916, 0.6781], ["O", 0.3668, 0.9518, 0.713], ["O", 0.9682, 0.6836, 0.7508], ["O", 0.7121, 0.901, 0.9078], ["Si", 0.4935, 0.6556, 0.9528], ["O", 0.3117, 0.1824, 0.8722], ["O", 0.4893, 0.5943, 0.6652], ["Si", 0.0789, 0.5338, 0.825], ["Nb", 0.8427, 0.045, 0.8814], ["O", 0.1609, 0.3532, 0.6131], ["Nb", 0.7851, 0.0151, 0.6406], ["Si", 0.8004, 0.5632, 0.7452], ["O", 0.024, 0.0487, 0.8836], ["Nb", 0.5963, 0.2798, 0.7889], ["O", 0.6601, 0.8232, 0.7744], ["O", 0.6559, 0.3074, 0.6135], ["O", 0.1299, 0.9892, 0.7263], ["O", 0.0409, 0.5245, 0.9674], ["O", 0.8563, 0.3761, 0.6693], ["O", 0.05, 0.5319, 0.8586], ["Nb", 0.4499, 0.4132, 0.6871], ["O", 0.1774, 0.5366, 0.9079], ["O", 0.2795, 0.8098, 0.7652], ["O", 0.1138, 0.9104, 0.6687], ["O", 0.0311, 0.0368, 0.9643], ["Nb", 0.5484, 0.688, 0.7445], ["O", 0.486, 0.998, 0.9676], ["O", 0.8536, 0.1655, 0.8494], ["Nb", 0.2429, 0.554, 0.8693], ["O", 0.3457, 0.656, 0.6125], ["O", 0.0176, 0.7003, 0.9176], ["O", 0.646, 0.052, 0.6534]]}, "definitions": "The barrier for holes is the channel's valence edge less the insulator's, and that for electrons is the insulator's conduction edge less the channel's. By our own rule, the glass's valence edge passes over one filled level for every 20 anions, which in oxides usually puts it 0.2 to 0.7 eV under the highest, and with nitrogen can put it further. Its conduction edge passes over up to as many empty levels that are spread over fewer than ten atoms.", "run_times": ["r²SCAN and HSE06 on the channel's crystal (8 atoms): 8 s on 16 vCPUs (Intel Xeon).", "melt, quench and vibrations of the glass with PET-MAD, 6 runs (104 atoms): 1,826 to 2,383 s each on 4 vCPUs (AMD EPYC, Intel Xeon).", "r²SCAN relaxation of the glass in the DFT code, 6 runs (104 atoms): 190 to 416 s each on 16 vCPUs (AMD EPYC).", "levels of the glass in the DFT code, once with HSE06 and twice with dielectric-dependent PBE0, 6 runs (104 atoms): 345 to 528 s each on 16 vCPUs (AMD EPYC).", "melt and quench of the insulator on the channel with PET-MAD, 10 runs (277 atoms): 745 to 1,932 s each on 16 vCPUs (AMD EPYC, Intel Xeon).", "r²SCAN relaxation of the stack in the DFT code, 10 runs (373 atoms): 228 to 494 s each on 16 vCPUs (AMD EPYC, Intel Xeon)."]}